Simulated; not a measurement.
{"formula": "NaCuNpSe3", "space_group": "Cmcm", "property": "magnetic ordering temperature, exchange couplings and magnons", "method": {"name": "r²SCAN linear response, with a classical Monte Carlo", "program": "The DFT code and UppASD 6.0.2", "known_error": "Our tests had too few crystals with such spins to give its error."}, "notes": ["These values belong to the calculated collinear order, which may well not be the real one, and another order would have others.", "The spins are turned slightly, with all the electrons free to relax, and the energy is mapped on E = −Σ J e·e over pairs of unit vectors, so a positive J favours parallel spins.", "The response is on a k-mesh of 48 points, with 252 empty bands and a smearing of 0.05 eV.", "The Curie–Weiss temperature is much rougher than an ordering temperature, and can have the wrong sign where couplings compete.", "With the same couplings, quantum spins S would have mean-field and Curie–Weiss temperatures (S + 1)/S times as large as these classical ones.", "The remaining notes are on the crystal's structure and ground state.", "A partly filled 5f shell has several states in r²SCAN, and a calculation can end in one that is up to 0.1 eV per atom above the lowest, with another gap and another ranking of the magnetic orders.", "The ground state's moments on neptunium are the spins alone, without the orbital moments that spin–orbit coupling brings. The real moments on neptunium, and their order, may be quite different, or they may vanish.", "r²SCAN puts the filled 5f levels of neptunium too high and the empty ones too low, so the real gap may be much wider than r²SCAN's.", "With spin–orbit coupling a gap in r²SCAN is usually too narrow, so it needn't be nearer the real one than the gap without.", "r²SCAN can choose the wrong magnetic order, or give one to a crystal that really has none."], "caution": "Some of these results are doubtful; see the notes after them.", "structure": {"cell": {"a": 4.065, "b": 13.426, "c": 10.684}, "sites": [["Na", "4c", 0, 0.2467, 0.25], ["Cu", "4c", 0, 0.5266, 0.25], ["Np", "4a", 0, 0, 0], ["Se", "4c", 0, 0.9211, 0.25], ["Se", "8f", 0, 0.3646, 0.5709]], "relaxed_in": "r²SCAN", "starting_structure": "a calculated one from the Alexandria database"}, "values": {"neel_temperature_K": null}, "ground_state": {"method": "r²SCAN", "program": "dft", "energy_above_hull_meV_per_atom": 0, "magnetic_order": "antiferromagnetic"}, "notes_on_the_results": {"notes": ["Because of the f moments of Np, none of the figures below is given as a value.", "In this calculation it is an insulator. Its spins are Np 3.00 μB, with what they induce around them. Spin–orbit coupling is left out, and the functional describes the f moments of Np badly, so what follows may be far from the truth.", "The chief couplings in meV, each with the first atom's number of such neighbours and how their spins lie: Np–Np +6.62 (2 at 4.06 Å, parallel), +2.90 (2 at 5.34 Å, opposed), +0.55 (4 at 6.71 Å, opposed), −1.10 (2 at 8.13 Å, parallel), −0.06 (8 at 8.82 Å, parallel).", "All of one atom's couplings add up to: Np +3.25 meV. In such a sum each counts as positive where it favours this order. The model fades them out between 7 and 14 Å, and each sum is of the faded ones, though the chief couplings are given whole. In the model, parallel spins lie 7.5 meV per spin below this order, with the structure held.", "Cooled in UppASD, the model ends in another collinear order, 8.3 meV per spin below this order. That gain is 83.7% of the cooled state's energy. In that state the Np–Np pairs at 5.34 Å that are opposed in this order have a mean cosine of +1.00, and the Np–Np pairs at 6.71 Å that are opposed in this order have a mean cosine of +1.00.", "In a classical Monte Carlo (UppASD) the cooled state orders at 43 K, against 77 K in mean field. That state isn't the collinear order that was calculated. Couplings from small turns may not hold so far from the calculated order, so they suggest only that turning some spins would lower it. The Curie–Weiss temperature is +70 K for these classical spins.", "In our tests this response put near neighbours' couplings up to about 4 meV too far in favour of the order that it started from. With couplings as weak as these, that can decide whether the order is stable, and raise its temperature and its magnons' energies and speeds.", "The remaining notes are on the crystal's structure and ground state.", "The ground state's band edges weren't searched for again with spin–orbit coupling, so its gap with that may be too wide."]}, "run_times": {"this_property": ["r²SCAN single point (24 atoms, 32 k-points, spin-polarised, light settings): 71 s on 16 vCPUs (Intel Xeon).", "r²SCAN single point with exchange couplings (24 atoms, 48 k-points, spin-polarised): 11 min on 32 vCPUs (Intel Xeon).", "UppASD, classical Heisenberg Monte Carlo temperature scan with the model's ground state (4 spins and 152 couplings per cell, supercells of some thousands of spins): 28 s on 16 vCPUs (Intel Xeon).", "Together these used 6.2 vCPU-hours."]}}